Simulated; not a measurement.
{"formula": "Ce(SeO3)2", "space_group": "P2_1/c", "property": "effective masses", "method": {"name": "r²SCAN without spin–orbit coupling or phonons, as the bare bands' conductivity masses, averaged over each edge's carriers at 300 K", "program": "The DFT code and BoltzTraP2 26.3.1"}, "notes": ["A carrier's mass is the harmonic mean over directions.", "The distance to the next band is the least at one k-point, among the states within 0.1 eV of the edge.", "Values are capped at 50 mₑ. A heavier mass is only rough, and the interpolation's noise can make it far too light.", "Coordinates of k are in the reciprocal axes of the conventional cell.", "The remaining notes are on the crystal's structure and ground state.", "The gap in r²SCAN is typically 20 to 30% too narrow, by our tests."], "caution": "Some of these results are doubtful; see the notes after them.", "values": {"electron_mass_mₑ": "over 50", "electron_masses_by_direction_mₑ": {"at 11° from a": "over 50", "along b": "over 50", "at 11° from the normal to the ab plane": "over 50"}, "electron_density_of_states_mass_mₑ": "over 50", "conduction_bottom_at": "near k = (0.41, 0, −0.21)", "distance_to_the_next_conduction_band_eV": 0.0, "hole_mass_mₑ": 3.7, "hole_masses_by_direction_mₑ": {"along b": 2.5, "at 6° from the normal to the ab plane": 2.9, "at 6° from a": 14}, "hole_density_of_states_mass_mₑ": 4.4, "effective_density_of_valence_states_at_300_K_per_cm3": 2.3e+20, "valence_top_at": "zone-boundary point k = (0.5, 0, 0)", "distance_to_the_next_valence_band_eV": 0.0}, "structure": {"cell": {"a": 7.079, "b": 10.745, "c": 8.638, "beta": 125.59}, "sites": [["Ce", "4e", 0.247, 0.0962, 0.4875], ["Se", "4e", 0.1891, 0.7154, 0.9283], ["Se", "4e", 0.2843, 0.0725, 0.0688], ["O", "4e", 0.0041, 0.6011, 0.9095], ["O", "4e", 0.0534, 0.7431, 0.1988], ["O", "4e", 0.1558, 0.0873, 0.1852], ["O", "4e", 0.3861, 0.6062, 0.9579], ["O", "4e", 0.4117, 0.2155, 0.1166], ["O", "4e", 0.4775, 0.0187, 0.7865]], "relaxed_in": "r²SCAN", "starting_structure": "a calculated one from the Materials Project"}, "ground_state": {"method": "r²SCAN", "program": "dft", "energy_above_hull_meV_per_atom": 0, "magnetic_order": "none"}, "notes_on_the_results": {"notes": ["The conduction band comes within 0.02 eV of its bottom at the zone-boundary point k = (0.5, 0, 0) too.", "Electrons, whose edge lies at a point near k = (0.41, 0, −0.21): 160 mₑ at 11° from a, 240 along b and 300 at 11° from the normal to the ab plane, with a harmonic mean of 220. Their band comes within 0.02 eV of that edge at the zone-boundary point k = (0.5, 0, 0), where the gap counts as direct. Their density-of-states mass, with all bands and valleys, is 53 mₑ. At the edge's own wavevector, the next band lies 0.02 eV higher. Among the states within 0.1 eV of the edge, that vertical distance falls to zero.", "The gap of these bands, 1.48 eV, is well under HSE06's with spin–orbit coupling, 2.51, so their edges may be other states than the real ones, or have other shapes.", "The conduction band may be cerium's 4f, which r²SCAN misplaces.", "The remaining notes are on the crystal's structure and ground state.", "Learned potentials relaxed some other structures of this formula and put them higher, and DFT didn't calculate them, so one may still be lower."], "on_the_method": {"known_error": "We have no test on bands as narrow as its electrons' and holes', whose masses depend strongly on the functional, and whose real carriers often hop as small polarons."}}, "run_times": {"this_property": ["r²SCAN single point with band energies, 5 runs (36 atoms, 20 k-points): from 20 s (bands at 39 k-points) to 81 s (bands at 320 k-points) on 16 vCPUs (AMD EPYC), summing to 4.4 min.", "r²SCAN single point with band energies (36 atoms, 20 k-points, bands at 1 k-point): 19 s on 4 vCPUs (AMD EPYC).", "BoltzTraP2, band interpolation and Boltzmann transport (36 atoms, 34 bands, 426 irreducible k-points): 8 s on 4 vCPUs (AMD EPYC).", "Together these used 72 vCPU-minutes."]}}